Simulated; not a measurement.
{"formula": "LiGaBr4", "space_group": "P2_1/c", "property": "lattice thermal conductivity", "of": {"temperature_K": 600}, "method": {"name": "the phonons' Boltzmann equation with three-phonon, four-phonon and isotope scattering, and wave-like tunnelling between branches, on forces from r²SCAN+rVV10", "program": "The DFT code, phono3py 4.13 and FourPhonon 1.3, with our own scripts for the force constants", "known_error": "In our tests near 300 K, some in PBEsol, crystals that were too anharmonic for this method or had imaginary modes came out at 0.3 to 4 times the measured value."}, "notes": ["The crystal is taken as perfectly ordered, and any mixing of its elements on one kind of site, as in a solid solution, would usually lower the conductivity, and greatly if their masses differ widely.", "An element's sites are numbered in the order in which the structure lists them.", "Wavevectors q are in the reciprocal axes of the conventional cell.", "The remaining notes are on the crystal's structure and ground state.", "The gap of a halide in r²SCAN+rVV10 is typically 25 to 35% too narrow, by our tests."], "caution": "Some of these results are doubtful; see the notes after them.", "values": {"conductivity_W_per_m_K": null}, "structure": {"cell": {"a": 7.38, "b": 6.736, "c": 13.48, "beta": 92.85}, "sites": [["Li", "4e", 0.1482, 0.0088, 0.3733], ["Ga", "4e", 0.2984, 0.1772, 0.5998], ["Br", "4e", 0.0632, 0.1745, 0.187], ["Br", "4e", 0.1892, 0.6474, 0.067], ["Br", "4e", 0.3122, 0.1726, 0.945], ["Br", "4e", 0.4315, 0.6867, 0.8052]], "relaxed_in": "r²SCAN+rVV10", "starting_structure": "a calculated one from the Materials Project"}, "ground_state": {"method": "r²SCAN+rVV10", "program": "dft", "energy_above_hull_meV_per_atom": 0, "magnetic_order": "none"}, "notes_on_the_results": {"notes": ["The conductivity isn't settled, since in displacements as large as thermal motion's at 600 K the cubic forces are 31.5% of the harmonic ones, and we trust force constants of the lattice at rest only up to 30%. The fitted force constants give no imaginary phonon.", "Its phonons' widths are on average 27.3% of their frequencies, counting none as over 100%, where we trust this perturbation theory only up to 8%. Without four-phonon scattering, whose calculated rates are unsure once they are so high, the mean width would be 14.7%. The solution itself came to 0.34 W/(m K), as a mean over directions. That and the figures below may be far off, and count as no values. In our tests, crystals that were too anharmonic mostly came out at 0.4 to 0.9 times their measured conductivities, but CuI at 4 times. The force constants were fitted to the forces in 70 randomly displaced supercells, with Born charges found by perturbation theory with r²SCAN.", "By direction, the solution came to 0.41 W/(m K) along a, 0.28 along b and 0.34 along c.", "The heat capacity is 1.47 MJ/(m³ K). In displacements as large as classical thermal motion's, the cubic forces are 32% of the harmonic ones. The strongest bonds set that figure, which says little of a loosely held atom. Over all the modes, most of which carry little heat, the phonons' widths are on average 27.3% of their frequencies, and would be 14.7% without four-phonon scattering. Four-phonon collisions make 26% of the scattering of those that carry the heat.", "Half of the heat is carried by phonons below 22 cm⁻¹, and nine tenths below 43, in a spectrum that reaches 313 and whose widest gap runs from 117 to 156. Half is carried by free paths of over 4.6 nm, in modes that hold 0.64% of the heat capacity. Half is carried by phonons that are faster than 1.4 km/s, and half by those that live longer than 3.1 ps. These medians follow whichever modes still carry the heat, so more scattering can raise them.", "By frequency, in steps of 10 cm⁻¹ from zero, the shares of the heat are 8, 33, 32, 16, 4, 2 and 1%, with 5% above 70. By branch, counted from the lowest at each wavevector, the first 6 carry 23, 26, 25, 6, 7 and 2%, and the other 66 together 12%.", "These are the 8 modes with the largest shares of the heat on this mesh of 315 wavevectors, each with its number of equivalent wavevectors, its frequency, speed and lifetime, and their joint share: branch 3 at q = (1/7, 0, 0), ×2, 19 cm⁻¹, 2.9 km/s, 6.0 ps, 3.3%; branch 3 at q = (0, 0, 1/5), ×2, 13 cm⁻¹, 2.5 km/s, 11 ps, 3.2%; branch 3 at q = (1/7, 1/9, 0), ×4, 22 cm⁻¹, 2.5 km/s, 3.8 ps, 2.6%; branch 3 at q = (0, 1/9, 0), ×2, 12 cm⁻¹, 2.2 km/s, 9.3 ps, 2.4%; branch 3 at q = (0, 1/9, 1/5), ×4, 18 cm⁻¹, 2.3 km/s, 4.3 ps, 2.1%; branch 2 at q = (0, 1/9, 1/5), ×4, 11 cm⁻¹, 1.5 km/s, 9.3 ps, 1.9%; branch 2 at q = (0, 0, 1/5), ×2, 8 cm⁻¹, 1.6 km/s, 16 ps, 1.8%; branch 3 at q = (1/7, 1/9, 1/5), ×4, 26 cm⁻¹, 2.4 km/s, 3.2 ps, 1.6%. The modes nearest Γ also stand for the longer waves that the mesh misses, so their shares, and those of the lowest frequencies, depend on the mesh. The four-phonon rates are sampled at random, so the lifetime and share of a mode that is scattered mostly that way can be far off.", "It would be 15% higher without four-phonon scattering, the same with one isotope of each element, and the same by relaxation times. Tunnelling between modes gives 63% of it, or 0.22 W/(m K), which is left out of the shares of the heat above. Our own correction for the longest sound waves, which phono3py's mesh samples poorly, gives 6% of the conductivity. In grains of 100 nm, whose walls scatter every phonon, it is 0.33 W/(m K), or 97% as much. That includes 0.22 W/(m K) of tunnelling, which was calculated again with the walls' scattering added to the modes' widths. Of the heat in those grains, tunnelling aside, half is carried below 23 cm⁻¹ and nine tenths below 45, and the lowest three branches carry 72%. With tunnelling, the conductivity within such a grain is 0.39 W/(m K) along a, 0.28 along b and 0.33 along c. Tunnelling isn't calculated again for the mean values without four-phonon scattering and with one isotope of each element, but is held at 0.22 W/(m K).", "By the fitted force constants, the lowest optical mode at Γ is 28 cm⁻¹, with 93% of its kinetic energy on Br (43% on Br1 and 21% on Br3); and the lowest mode of the waves that double the cell, at q = (0, 0, 1/2), is 18 cm⁻¹, moving the atoms mostly along b, with 82% of its kinetic energy on Br (24% on Br1 and 20% on Br3) and 17% on Ga. Under 40 cm⁻¹ the fit can be off by tens of cm⁻¹, and can hide a weak instability. A mode can be low because its atoms are heavy, so these shares needn't show which atom is held most loosely.", "At 600 K its phonons are strongly damped. Heat then also shifts their frequencies, which is left out, and can change the value by a third or more.", "A separate calculation of its harmonic spectrum, by frozen waves, found no imaginary mode at its own wavevectors."]}, "run_times": {"this_property": ["Drawing of randomly displaced supercells: 2 s on 4 vCPUs (AMD EPYC).", "r²SCAN+rVV10 single point, 74 runs: from 5 s (72 atoms, 2 k-points) to 34 s (120 atoms, 6 k-points) on 16 vCPUs, summing to 16 min.", "r²SCAN DFPT permittivity and Born charges with their ground state (24 atoms, 18 k-points, further k-points of its own for the field's response): 22 s on 16 vCPUs (AMD EPYC).", "phono3py and FourPhonon, phonon Boltzmann transport with three-phonon scattering and randomly sampled four-phonon processes, after a fit of force constants to given forces (24 atoms, 315 three-phonon q-points): 6.9 min on 16 vCPUs (AMD EPYC).", "Together these used 6.2 vCPU-hours."]}}